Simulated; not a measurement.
{"formula": "ZnTe", "space_group": "F-43m", "property": "point defect", "of": {"defect": "F on Te's site"}, "method": {"name": "r²SCAN+rVV10 supercell at one k-point, searched from several starting structures in PBEsol, corrected for its size, and set against HSE06's band edges, with the energies of the states that are stable or nearly so from a larger supercell of 128 atoms", "program": "VASP 6.6.1, with our DFT code for the band edges and the permittivity, and pydefect 0.10.1 for the correction", "known_error": "Twenty donors' levels were 0.15 eV from measured ones on average, but the seven deeper than 0.1 eV were 0.4 off and the worst 1.4; formation energies were 0.5 eV off for Schottky and Frenkel pairs, nearly all in halides, and a like calculation of neutral oxygen vacancies was 0.8 eV off; those tests had no larger supercell."}, "notes": ["Charges from +1 to −1 were calculated, in a supercell of 54 atoms whose images lie 12.9 Å apart. There, at one mean-value k-point, away from Γ, VASP relaxed nine defect structures with PBEsol, and then, with r²SCAN+rVV10, the best at each charge that the defect held. A relaxation stops, often at its first step in the second functional, once it is predicted to gain under 4 meV more in the first or 8 meV in the second, and that gain is counted. One that runs out of steps may have up to 50 meV left. The size correction (after Kumagai and Oba) uses a static permittivity of 10.3.", "F₂ is taken as no richer than at 1000 K and 1 bar, and all else is at 0 K.", "Only the nearest neighbours are listed, so longer bonds may be left out.", "The remaining notes are on the crystal's structure and ground state.", "The gap in r²SCAN+rVV10 is typically 20 to 30% too narrow, by our tests.", "With spin–orbit coupling a gap in r²SCAN+rVV10 is usually too narrow, so it needn't be nearer the real one than the gap without."], "structure": {"cell": {"a": 6.082}, "sites": [["Zn", "4a", 0, 0, 0], ["Te", "4c", 0.25, 0.25, 0.25]], "relaxed_in": "r²SCAN+rVV10", "starting_structure": "a measured one from the Crystallography Open Database"}, "values": {"host_band_gap_eV": 2.32, "stable_charges": [1, -1], "transition_levels": [{"charges": "+1/-1", "above_valence_band_eV": 1.25, "below_conduction_band_eV": 1.07}], "formation_energy_with_fermi_level_at_valence_band_top_eV": {"+1": 0.81, "0": 2.55, "-1": 3.31}, "formation_energy_with_fermi_level_in_mid_gap_eV": 1.97, "growth_for_these_energies": {"favours_the_defect": "most", "chemical_potentials_from_elements_at_0_K_eV": {"F": -3.93, "Te": -1.07}, "in_equilibrium_with": ["elemental Zn", "solid ZnF₂ from the Materials Project"]}, "capture_of_a_carrier": {"charge_before": 0, "captures": "electron", "zero_phonon_line_eV": 1.56, "relaxation_energy_eV": 1.27, "mean_phonon_energy_meV": 9, "huang_rhys_factor": 149.1, "classical_barrier_to_nonradiative_capture_eV": 0.02, "emission_peak_if_radiative_eV": null, "emission_width_at_300_K_eV": null}}, "ground_state": {"method": "r²SCAN+rVV10", "program": "our DFT code", "energy_above_hull_meV_per_atom": 0, "magnetic_order": "none"}, "notes_on_the_results": {"notes": ["Aligned by the mean electrostatic potential, HSE06's valence-band top lies 0.26 eV below r²SCAN+rVV10's, and its conduction-band bottom 0.22 eV above r²SCAN+rVV10's, whose gap is 1.84 eV with the supercell's settings. These values leave out spin–orbit coupling, which narrows the ground state's gap by 0.28 eV. Unless it is said below, a deep level stays put while those edges move, so its depth changes by that edge's shift.", "With r²SCAN+rVV10, VASP also relaxed the states that are stable or nearly so in a larger supercell, of 128 atoms whose images lie 17.2 Å apart, and corrected them likewise. That changed their energies by +0.01 eV at +1, +0.03 eV at 0, +0.04 eV at 0 with the electron trapped and −0.02 eV at −1. The results include those changes, while the structures, the relaxation that follows a capture and any other state's energy are the first cell's. Counting from the valence-band top, the first cell alone gave (+1/−1) at 1.26 eV.", "The level (+1/−1) takes more than one electron at once (negative U), and there the charge 0 lies 0.49 eV higher.", "At a charge of +1, it has 2 Zn at 2.01 Å, where Te had 4 Zn at 2.63 Å, and lies 0.9 Å off the site. At a charge of −1, it has 2 Zn at 2.02 Å, where Te had 4 Zn at 2.63 Å, and lies 1.1 Å off the site, and one Zn atom has moved 1.3 Å off its site.", "At a charge of 0 the defect can capture an electron from the conduction-band bottom, which frees 1.56 eV. The atoms then move, by 11.8 amu^½ Å in mass-weighted distance, and give 1.27 eV to phonons, so the emission peaks at 0.30 eV. Of that relaxation, 0.05 eV is the correction for the cell's size, mostly for the ions' polarisation beyond it. The motion and its forces are only those within the cell. By the forces that set off that motion, the phonons' mean energy is 9 meV, and so the Huang–Rhys factor is 149. That makes the band 0.24 eV wide at half its height in the cold, and 0.61 eV at 300 K. The two states' parabolas cross 0.02 eV up, which is the classical barrier to capture without light. Any error in HSE06's gap passes into these energies. This capture is at the level (0/−1), 0.76 eV above the valence-band top and 1.56 eV below the conduction-band bottom. That isn't among the levels above, since the state at a charge of 0 misses being stable by 0.49 eV where it comes nearest. In that state, with one unpaired electron and 44% of the atoms' spin on two Zn, it has 2 Zn at 2.01 Å, where Te had 4 Zn at 2.63 Å, and lies 0.8 Å off the site. Stiff modes rule the phonons' mean energy, so the Huang–Rhys factor is a lower bound. By these energies so much of what the capture frees goes to phonons that it would hardly give light, so its peak and width are only for information. In our tests in GaN, this method's emission peaks were 0.15 to 0.9 eV too low."]}, "run_times": {"this_property": ["Our DFT code, r²SCAN single point, 2 runs (2 atoms): 4 s (6×6×6 k-mesh) and 5 s (9×9×9 k-mesh) on 4 vCPUs (AMD EPYC).", "Our DFT code, r²SCAN single point with band energies, 3 runs (2 atoms): from 3 s (6×6×6 k-mesh, bands at 9 k-points) to 4 s (6×6×6 k-mesh, bands at 45 k-points) on 4 vCPUs (AMD EPYC), summing to 10 s.", "Our DFT code, HSE06 single point with band energies (2 atoms, 6×6×6 k-mesh, bands at 3 k-points): 14 s on 16 vCPUs (AMD EPYC).", "Our DFT code, r²SCAN DFPT Γ-point phonons, permittivity and Born charges with their ground state (2 atoms, 7×7×7 k-mesh, 7×7×7 k-mesh for the density and further k-points of its own for the field's response): 13 s on 4 vCPUs (AMD EPYC).", "pydefect, finite-size charge corrections, 16 runs: 2 to 3 s each on 4 vCPUs, summing to 40 s.", "Its runs, timed or not, include those on the perfect crystal, and any on an element, but not those behind its hull of competing phases."]}}